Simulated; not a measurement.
{"formula": "CsTmZnTe3", "space_group": "Cmcm", "property": "point defect", "of": {"defect": "N on Te's site", "site": ["Te", "8f", 0, 0.3784, 0.5547]}, "method": {"name": "r²SCAN+rVV10 supercell at one k-point, searched from several starting structures in PBEsol, corrected for its size, and set against HSE06's band edges", "program": "VASP 6.6.1, with our DFT code for the band edges and the permittivity, and pydefect 0.10.1 for the correction", "known_error": "Twenty-four acceptors' levels were 0.26 eV from measured ones on average, and mostly too deep; formation energies were 0.5 eV off for Schottky and Frenkel pairs, nearly all in halides, and a like calculation of neutral oxygen vacancies was 0.8 eV off."}, "notes": ["Charges from +1 to −1 were calculated, in a supercell of 48 atoms whose images lie 10.6 Å apart. There, at one mean-value k-point, away from Γ, VASP relaxed eleven defect structures with PBEsol, and then, with r²SCAN+rVV10, the best at each charge that the defect held. A relaxation stops, often at its first step in the second functional, once it is predicted to gain under 4 meV more in the first or 8 meV in the second, and that gain is counted. One that runs out of steps may have up to 50 meV left. The size correction (after Kumagai and Oba) uses a static permittivity of 7.1 to 13.5 by axis. Of two sites it is on the one that is lowest at a charge of −1, by 0.04 eV in PBEsol. Its other charges were started only there, and on another site its levels may differ.", "The competing phases have Tm only as trivalent, so a real phase with another valence could raise the defect's least cost.", "N₂ is taken as no richer than at 1000 K and 1 bar, and all else is at 0 K.", "The remaining notes are on the crystal's structure and ground state.", "Tm is calculated as trivalent, with its 4f electrons held in the core, so their moment and levels are left out. Its PAW file is pslibrary's, regenerated with an added f projector that was set by agreement with VASP.", "Tm's empty 4f level may really lie below the conduction band, and narrow the gap.", "The gap in r²SCAN+rVV10 is typically 20 to 30% too narrow, by our tests.", "With spin–orbit coupling a gap in r²SCAN+rVV10 is usually too narrow, so it needn't be nearer the real one than the gap without.", "The ground state's values with spin–orbit coupling are our DFT code's without it, plus the changes that VASP finds in r²SCAN, since our DFT code can't add it with our PAW files that hold 4f electrons in the core."], "caution": "Some of these results are doubtful; see the notes after them.", "structure": {"cell": {"a": 4.346, "b": 16.742, "c": 11.509}, "sites": [["Cs", "4c", 0, 0.2549, 0.25], ["Tm", "4a", 0, 0, 0], ["Zn", "4c", 0, 0.5401, 0.25], ["Te", "4c", 0, 0.9419, 0.25], ["Te", "8f", 0, 0.3784, 0.5547]], "relaxed_in": "r²SCAN+rVV10", "starting_structure": "a measured one from the Crystallography Open Database"}, "values": {"host_band_gap_eV": 2.09, "stable_charges": [1, -1], "further_charges_may_be_stable": true, "transition_levels": [{"charges": "+1/-1", "above_valence_band_eV": 0.11, "below_conduction_band_eV": 1.98}], "formation_energy_with_fermi_level_at_valence_band_top_eV": {"+1": 2.32, "-1": 2.54}, "formation_energy_with_fermi_level_in_mid_gap_eV": 1.5, "growth_for_these_energies": {"favours_the_defect": "most", "chemical_potentials_from_elements_at_0_K_eV": {"N": -1.03, "Te": -0.7}, "in_equilibrium_with": ["N₂ gas at 1000 K and 1 bar", "solid TmN from the Materials Project", "solid Cs₂ZnTe₂ (structure by analogy)", "solid Cs₂Zn₃Te₄ (structure by analogy)"]}}, "ground_state": {"method": "r²SCAN+rVV10", "program": "our DFT code", "energy_above_hull_meV_per_atom": 0, "magnetic_order_without_4f_moments": "none"}, "notes_on_the_results": {"notes": ["Aligned by the mean electrostatic potential, HSE06's valence-band top lies 0.22 eV below r²SCAN+rVV10's, and its conduction-band bottom 0.16 eV above r²SCAN+rVV10's, whose gap is 1.71 eV with the supercell's settings. These values leave out spin–orbit coupling, which narrows the ground state's gap by 0.24 eV. The 4f electrons of Tm are held in the core, so any band edge, level or trapping that they would bring is left out. Unless it is said below, a deep level stays put while those edges move, so its depth changes by that edge's shift.", "The level (+1/−1) takes more than one electron at once, but there the charge 0 lies 0.04 eV higher with its hole self-trapped (and its self-interaction taken out), so near that a negative U isn't shown.", "At a charge of −1, it has 1 Zn at 1.94 Å and 2 Tm at 2.10 Å, where Te had 1 Zn at 2.63 Å and 2 Tm at 3.04 Å, and lies 1.0 Å off the site. At a charge of +1, it has 1 Zn at 2.08 Å, 1 Te at 2.17 Å and 2 Tm at 2.26 Å, where Te had 1 Zn at 2.63 Å and 2 Tm at 3.04 Å, and lies 2.0 Å off the site, and one Zn atom has moved 0.7 Å off its site.", "These further numbers aren't settled. The distortion that traps the hole costs 0.63 eV, so that its light would peak at 1.38 eV.", "With the Fermi level at the valence-band top, the formation energy is 2.47 eV at a charge of 0. By these runs that charge is never stable.", "The level (+1/−1) lies so near the valence-band top that the charge +1 may not be stable. At a charge of +1 it has moved so far that it is really an interstitial beside a vacancy. Only the nearest neighbours are listed, so longer bonds may be left out.", "The remaining notes are on the crystal's structure and ground state.", "The ground state's band edges weren't searched for again with spin–orbit coupling, so its gap with that may be too wide."]}, "run_times": {"this_property": ["Our DFT code, r²SCAN single point, 2 runs (12 atoms): 7 s (24 k-points) and 13 s (120 k-points) on 4 vCPUs (AMD EPYC).", "Our DFT code, r²SCAN single point with band energies (12 atoms, 24 k-points, bands at 49 k-points): 9 s on 16 vCPUs (Intel Xeon).", "Our DFT code, r²SCAN single point with band energies, 2 runs (12 atoms): 7 s (24 k-points, bands at 8 k-points) and 18 s (81 k-points, bands at 4 k-points) on 4 vCPUs.", "Our DFT code, HSE06 single point with band energies (12 atoms, 24 k-points, bands at 1 k-point): 2.1 min on 16 vCPUs (Intel Xeon).", "Our DFT code, r²SCAN DFPT Γ-point phonons, permittivity and Born charges with their ground state (12 atoms, 48 k-points, 768-point k-mesh for the field's response in a reduced basis): 4.2 min on one H100 GPU.", "pydefect, finite-size charge corrections, 13 runs: 2 to 3 s each on 4 vCPUs, summing to 30 s.", "Its runs, timed or not, include those on the perfect crystal, and any on an element, but not those behind its hull of competing phases."]}}